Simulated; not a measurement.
{"formula": "La5Co2In", "space_group": "Immm", "property": "relaxed structure and formation energy", "method": {"name": "r²SCAN", "program": "dft", "known_error": "On alloys and other crystals with few anions or none in our tests, it missed measured formation enthalpies by 0.05 eV per atom and volumes by 1.5% on average. Its competing phases and elements may have used any of our builds. Put on one zero, their energies agreed within 0.13 meV per atom in nine of ten, but about one magnetic run in fifty ended in another state."}, "notes": ["A learned potential took the relaxation's first steps, and DFT finished it. No distortion of lower symmetry was looked for, except any that an order of spins or orbitals brings, so the crystal may be unstable against one.", "The hull is built from a list of measured and predicted phases of these elements, in the same method. Most of those were relaxed by a learned potential and then loosely by DFT, which in a few left the potential's cell as it was.", "In our tests the cohesive energies of 22 transition metals missed by 0.4 eV per atom on average, and a compound carries its elements' errors in proportion.", "The states at the Fermi level are averaged over about 0.1 eV.", "A label such as La1 counts that element's sites, in the structure's order.", "The formation energy is relative to double hcp La, ferromagnetic fcc Co (lower in r²SCAN than its usual form) and tetragonal In.", "Our list of phases has no other structure of this formula, so none was compared.", "r²SCAN puts the magnetic metals Cr, Fe and Co too low in energy beside many of their compounds, so one that has been made can seem unstable, most of all where that element is among its competing phases. In our tests, the formation energies of CoSb, Co₂P, Zr₂Co, HfCo₂, FeGe, FeSi and Cr₃Si lay about 0.1 to 0.2 eV per atom above measured ones, but those of Pt's alloys with Cr or Fe (CrPt₃, FePt, FePt₃ and Fe₃Pt) lay about as far below."], "caution": "Some of these results are doubtful; see the notes after them.", "structure": {"cell": {"a": 4.019, "b": 7.294, "c": 15.45}, "sites": [["La", "2a", 0, 0, 0], ["La", "8l", 0, 0.239, 0.3477], ["Co", "4i", 0, 0, 0.1801], ["In", "2d", 0.5, 0, 0.5]], "relaxed_in": "r²SCAN", "before_relaxation": {"source": "a calculated one from the Alexandria database", "space_group": "Immm", "cell": {"a": 3.986, "b": 7.278, "c": 15.744}, "sites": [["La", "2a", 0, 0, 0], ["La", "8l", 0, 0.2393, 0.347], ["Co", "4i", 0, 0, 0.1879], ["In", "2d", 0.5, 0, 0.5]]}}, "values": {"formation_energy_eV_per_atom": -0.101, "energy_above_hull_meV_per_atom": 136, "cohesive_energy_eV_per_atom": 4.04, "band_gap_eV": 0.0, "states_at_fermi_level_per_eV_per_atom": 1.02, "unenhanced_sommerfeld_coefficient_mJ_per_K2_per_mol_of_atoms": 2.4, "density_g_per_cm3": 6.8, "volume_Å3_per_atom": 28.3, "magnetic_order": "none", "dimensions_of_bonding": 3, "is_polar": false, "nearest_neighbours_Å": {"La–Co": 2.78, "La–In": 3.55}, "neighbours": {"La1": "2 Co at 2.78 Å (180° apart), 10 La (8 at 3.63 and 2 at 4.02 Å) and 2 In at 3.65 Å", "La2": "3 Co (2 at 2.80 and 1 at 3.12 Å), 8 La at 3.49 to 4.02 Å and 2 In at 3.55 Å", "Co": "7 La (1 at 2.78, 4 at 2.80 and 2 at 3.12 Å)", "In": "10 La (8 at 3.55 and 2 at 3.65 Å)"}, "lowest_mixture_of_other_formulas": [{"formula": "La8CoIn3", "space_group": "P6_3mc", "share_of_atoms": 0.5, "formation_energy_eV_per_atom": -0.41, "structure_is_by_analogy": true}, {"formula": "LaCo", "space_group": "P6_3/mmc", "share_of_atoms": 0.361, "formation_energy_eV_per_atom": -0.07, "structure_is_from": "our own calculations"}, {"formula": "La4Co", "space_group": "I4_1/amd", "share_of_atoms": 0.139, "formation_energy_eV_per_atom": -0.05, "structure_is_from": "Alexandria"}], "energy_above_that_mixture_meV_per_atom": 136}, "notes_on_the_results": {"notes": ["In a separate calculation of its elastic constants at 0 K, a strain lowered the structure's energy, so it came out mechanically unstable. These values are for it undistorted.", "No lower state came from starting with parallel or opposed spins."]}, "run_times": {"relaxation_and_ground_state": ["The learned potential PET-OMat, first guess at the structure, which DFT may not use (8 atoms): 8 s on 4 vCPUs (Intel Xeon).", "r²SCAN single point, 14 runs (8 atoms): from 15 s (192 k-points, light settings) to 65 s (192 k-points, spin-polarised, light settings) on 4 vCPUs (AMD EPYC), summing to 8.6 min.", "r²SCAN single point, 3 runs (spin-polarised, light settings): from 14 s (8 atoms, 192 k-points) to 36 s (16 atoms, 96 k-points) on 16 vCPUs (AMD EPYC), summing to 70 s.", "r²SCAN relaxation, 2 runs (8 atoms): 20 s (200 k-points, 9 steps) and 20 s (432 k-points, 6 steps) on 16 vCPUs (AMD EPYC).", "r²SCAN single point with band energies (8 atoms, 240 k-points, bands at 171 k-points): 15 s on 16 vCPUs (AMD EPYC).", "Together these used 68 vCPU-minutes."]}}